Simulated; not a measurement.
{"material": "amorphous SiO₂/largely crystalline HfO₂ with an oxide layer of 50% Ge and 50% Nb", "family": "dipole layers between amorphous silica and largely crystalline hafnia", "design": {"dopant": "Nb", "codopant": "Ge", "share": 50}, "added_cations_1e14_per_cm2": {"Ge": 3.63, "Nb": 3.63}, "method": "Learned potentials made this structure. NEP89 quenched the two films, and PET-MAD relaxed them, and then, with every mass set to 25 u, melted the middle of the stack at 5000 K, held it at 3200 K for 4.5 ps, cooled it to 1400 K in 9 ps and then to 100 K, and relaxed it. r²SCAN at 500 eV (PAW, Γ point, dipole correction) then relaxed it for up to 12 steps, towards 0.12 eV/Å. Atoms tagged 0 stayed where the potentials put them, and those tagged 2 moved as one body. The undoped stacks' and crystalline oxides' values were calculated beforehand in the DFT code, with the same PAW files. A threshold shift is the vacuum step of a blank, which is the same stack with a layer of HfO₂, less this stack's.", "check_against_measurements": "This method missed its check: for six elements, differences between mean shifts were 0.32 V off, where 0.25 was allowed and predicting no change gives 0.44. That supports a large change's direction, and not its size. The other quantities are unchecked. No measured shift was compared for Ge. No measured shift was compared for Nb.", "limits": "There is no silicon channel, gate metal or fixed charge, and the layer was put at the interface by hand. The potentials have no explicit long-range electrostatics. PET-MAD's energies favour large dipoles more than r²SCAN's do, so it probably exaggerates differences between layers. The slab's free faces can set its gap. The melt's height is fixed by an assumed volume for each oxide, which the added thickness mostly repeats.", "note": "This is one small glass. Its step scatters from glass to glass by 0.6 to 1.2 V, depending on the layer, so only the mean of many is a prediction. A state's shares are as the DFT code divides it among the atoms, and another division would give other shares.", "zero_of_the_shifts": "The blank only adds HfO₂ to HfO₂, which should shift nothing, yet its vacuum step lies 0.26 ± 0.05 V from that of the stack with no layer, for an unknown cause. So the zero of these shifts is unsure by about that much, and those from the blank were mostly more negative than the measured ones. This layer's mean shift is negative from the blank and positive from the stack with no layer, so the calculation doesn't show which way it moves a threshold.", "threshold_shift_of_all_cells_V": {"mean": -0.135, "standard_error": 0.064, "cells": 125, "mean_from_the_stack_with_no_layer": 0.124}, "r2SCAN": {"vacuum_step_hafnia_less_silica_eV": -0.161, "slab_gap_eV": 2.426, "highest_filled_state_shares": {"Si": 0.0, "O": 0.96, "Hf": 0.04, "Nb": 0.0, "Ge": 0.0}, "lowest_empty_state_shares": {"Si": 0.0, "O": 0.31, "Hf": 0.08, "Nb": 0.6, "Ge": 0.0}, "threshold_shift_V": -1.692, "largest_force_left_eV_per_angstrom": 0.113, "dopants": {"Ge": {"effective_coordination_number": 3.96, "oxygen_bond_angstrom": 1.754, "share_of_its_oxygens_on_Si": 0.06, "share_of_its_oxygens_on_Hf": 0.75}, "Nb": {"effective_coordination_number": 4.4, "oxygen_bond_angstrom": 1.889, "share_of_its_oxygens_on_Si": 0.28, "share_of_its_oxygens_on_Hf": 0.5}}, "Si_O_Si_bridges": 43, "oxygens_on_one_Si": 10, "O_O_bonds": 0}, "structure_from_the_learned_potentials": {"cell_angstrom": [10.5, 10.5, 29.0], "elements": "Si Si Si O O O O O Si O O O O O O O O O Si O Si O O O Si O O O O O Si O Si O O Si Si O Si Si Si O O O Si O O O Si O O Si O Si Si O O O O O O O O Si O O O Si Si O Si Si Hf O O Hf Hf O Hf O O O O O O Hf O Hf O Hf Hf O O Hf Hf O O O O Hf O O Hf O O O O Hf Hf Hf O Hf O O O O O Hf O O O O O Hf O Hf Hf O Hf O O O Hf O Hf O O O O O Hf O O O O O Nb O O O Nb O O O O Ge O Ge O O O O O O Nb O Ge Nb Ge O", "tags": "10100011001001011011010010101011010110001111011001101101000110010101100012212221222112122222121212221112112111221111212111212122111122222121112111111111111111111111111111", "positions_angstrom": [[5.939, 8.111, 11.061], [5.356, 6.507, 5.629], [5.381, 1.89, 8.938], [4.18, 5.397, 5.468], [1.628, 4.806, 5.396], [1.114, 8.47, 7.563], [5.425, 1.47, 12.538], [5.918, 4.435, 12.206], [8.049, 5.33, 5.84], [6.78, 2.412, 8.293], [9.722, 1.441, 12.656], [6.089, 2.103, 5.776], [2.906, 4.525, 7.692], [3.042, 2.531, 11.889], [0.042, 10.028, 5.764], [8.312, 2.89, 10.886], [5.22, 6.966, 11.896], [6.75, 5.894, 5.035], [3.277, 5.46, 8.982], [7.524, 7.894, 11.37], [1.043, 8.726, 5.97], [5.569, 8.13, 9.5], [2.514, 9.02, 5.411], [9.442, 9.755, 8.097], [0.456, 1.901, 9.21], [4.476, 9.098, 7.315], [2.129, 7.296, 11.292], [7.927, 3.803, 6.349], [4.459, 2.93, 9.752], [8.487, 1.21, 6.546], [9.321, 4.089, 10.418], [2.01, 1.873, 9.631], [0.017, 8.71, 8.72], [8.268, 3.977, 13.877], [3.513, 2.834, 5.755], [2.938, 2.989, 10.336], [8.903, 1.433, 11.265], [0.571, 7.324, 5.31], [4.574, 1.642, 6.128], [4.758, 7.742, 8.149], [3.953, 1.909, 13.083], [9.961, 0.989, 10.135], [5.668, 0.686, 9.95], [4.245, 3.215, 14.078], [0.358, 5.767, 5.749], [10.455, 3.406, 9.475], [0.942, 9.264, 9.926], [5.62, 6.753, 7.211], [9.351, 6.058, 8.275], [2.4, 4.523, 10.063], [8.652, 5.115, 9.384], [4.083, 9.208, 5.734], [4.654, 5.493, 9.907], [2.414, 6.471, 12.664], [9.804, 0.37, 6.968], [9.745, 7.372, 9.129], [4.896, 7.964, 5.009], [0.142, 5.61, 7.37], [4.504, 1.344, 7.733], [7.676, 0.415, 11.515], [3.459, 5.267, 12.392], [0.369, 1.413, 7.672], [4.37, 0.25, 5.31], [4.869, 5.431, 11.541], [9.456, 5.36, 5.014], [10.28, 8.197, 11.915], [3.315, 7.041, 8.315], [1.252, 8.67, 11.374], [6.061, 0.435, 11.473], [8.207, 6.273, 7.161], [3.06, 4.377, 6.068], [7.349, 2.369, 6.757], [6.323, 4.067, 14.185], [9.926, 5.233, 23.934], [6.429, 8.04, 23.99], [4.819, 6.324, 19.338], [1.179, 9.191, 23.559], [9.928, 10.483, 23.936], [8.176, 3.941, 23.563], [6.825, 1.892, 18.03], [1.178, 7.721, 22.168], [1.176, 5.197, 21.976], [2.926, 5.234, 23.93], [8.033, 4.16, 18.802], [7.473, 6.79, 17.879], [2.928, 1.358, 22.46], [8.59, 9.578, 13.882], [8.18, 9.19, 23.563], [6.424, 2.791, 23.991], [6.427, 1.354, 22.465], [1.177, 3.941, 23.558], [8.175, 2.47, 22.177], [1.152, 5.877, 13.409], [2.928, 6.607, 22.46], [8.344, 5.965, 19.511], [4.686, 10.447, 21.978], [4.089, 8.71, 15.562], [2.928, 8.044, 23.986], [4.683, 5.198, 21.978], [4.678, 3.941, 23.56], [2.87, 5.536, 15.551], [6.534, 6.468, 20.325], [1.204, 0.227, 19.905], [8.178, 7.72, 22.174], [3.137, 0.859, 13.957], [1.201, 1.168, 18.089], [8.177, 5.194, 21.98], [2.463, 9.475, 14.368], [3.583, 8.78, 17.599], [0.077, 10.077, 16.888], [4.68, 7.722, 22.172], [9.925, 1.355, 22.463], [4.98, 8.555, 19.096], [10.414, 5.146, 15.547], [0.747, 3.279, 13.923], [6.676, 9.452, 16.688], [8.177, 10.445, 21.98], [8.146, 0.57, 19.484], [6.427, 5.231, 23.937], [9.888, 1.121, 20.3], [8.885, 0.459, 17.524], [9.951, 6.782, 20.425], [1.176, 10.446, 21.976], [2.412, 3.751, 14.85], [9.931, 8.043, 23.986], [4.575, 10.385, 19.961], [4.681, 9.191, 23.561], [1.175, 2.47, 22.169], [1.118, 7.402, 19.412], [3.143, 7.511, 13.735], [6.302, 0.895, 20.288], [2.939, 6.548, 20.073], [6.429, 6.605, 22.464], [4.678, 2.472, 22.171], [9.927, 6.606, 22.462], [6.428, 10.481, 23.939], [2.929, 10.484, 23.929], [8.919, 6.615, 13.868], [2.926, 2.793, 23.984], [10.35, 6.328, 18.157], [0.267, 6.906, 16.318], [2.991, 1.144, 20.344], [9.928, 2.793, 23.988], [0.861, 8.567, 15.213], [2.608, 9.228, 19.481], [1.935, 7.572, 17.455], [9.998, 4.687, 13.705], [6.49, 3.748, 16.167], [2.745, 2.768, 16.482], [5.512, 9.47, 11.837], [8.728, 8.054, 12.819], [5.219, 4.493, 18.63], [4.519, 6.87, 17.269], [0.094, 0.679, 15.2], [5.247, 1.139, 15.674], [9.253, 0.719, 14.147], [7.896, 9.143, 19.242], [7.807, 8.468, 17.63], [0.225, 9.232, 18.887], [1.836, 9.643, 12.47], [2.283, 10.214, 16.417], [9.306, 8.406, 16.648], [9.878, 4.801, 11.742], [5.712, 5.946, 14.624], [6.801, 0.86, 16.352], [4.131, 0.443, 17.993], [2.749, 1.238, 17.221], [4.253, 6.768, 15.37], [6.595, 3.693, 17.912], [7.841, 1.458, 14.861]]}, "structure_after_r2SCAN": {"cell_angstrom": [10.5, 10.5, 29.0], "elements": "Si Si Si O O O O O Si O O O O O O O O O Si O Si O O O Si O O O O O Si O Si O O Si Si O Si Si Si O O O Si O O O Si O O Si O Si Si O O O O O O O O Si O O O Si Si O Si Si Hf O O Hf Hf O Hf O O O O O O Hf O Hf O Hf Hf O O Hf Hf O O O O Hf O O Hf O O O O Hf Hf Hf O Hf O O O O O Hf O O O O O Hf O Hf Hf O Hf O O O Hf O Hf O O O O O Hf O O O O O Nb O O O Nb O O O O Ge O Ge O O O O O O Nb O Ge Nb Ge O", "tags": "10100011001001011011010010101011010110001111011001101101000110010101100012212221222112122222121212221112112111221111212111212122111122222121112111111111111111111111111111", "positions_angstrom": [[5.976, 8.167, 11.046], [5.356, 6.507, 5.629], [5.369, 1.918, 8.939], [4.18, 5.397, 5.468], [1.628, 4.806, 5.396], [1.114, 8.47, 7.563], [5.414, 1.513, 12.592], [5.954, 4.508, 12.254], [8.049, 5.33, 5.84], [6.78, 2.412, 8.293], [9.705, 1.514, 12.674], [6.089, 2.103, 5.776], [2.906, 4.525, 7.692], [3.088, 2.626, 11.902], [0.042, 10.028, 5.764], [8.306, 2.94, 10.895], [5.278, 7.017, 11.883], [6.75, 5.894, 5.035], [3.291, 5.465, 8.986], [7.566, 7.978, 11.345], [1.043, 8.726, 5.97], [5.576, 8.159, 9.487], [2.514, 9.02, 5.411], [9.442, 9.755, 8.097], [0.447, 1.917, 9.218], [4.476, 9.098, 7.315], [2.22, 7.433, 11.296], [7.927, 3.803, 6.349], [4.435, 2.981, 9.703], [8.487, 1.21, 6.546], [9.33, 4.123, 10.437], [1.995, 1.903, 9.67], [0.017, 8.71, 8.72], [8.312, 4.149, 13.985], [3.513, 2.834, 5.755], [2.935, 3.033, 10.345], [8.891, 1.487, 11.282], [0.571, 7.324, 5.31], [4.574, 1.642, 6.128], [4.758, 7.742, 8.149], [3.965, 2.029, 13.138], [9.936, 1.021, 10.142], [5.636, 0.752, 9.992], [4.249, 3.35, 14.112], [0.358, 5.767, 5.749], [10.45, 3.427, 9.48], [0.93, 9.302, 9.919], [5.62, 6.753, 7.211], [9.351, 6.058, 8.275], [2.395, 4.567, 10.067], [8.652, 5.13, 9.388], [4.083, 9.208, 5.734], [4.667, 5.516, 9.917], [2.49, 6.61, 12.677], [9.804, 0.37, 6.968], [9.755, 7.37, 9.126], [4.896, 7.964, 5.009], [0.142, 5.61, 7.37], [4.504, 1.344, 7.733], [7.66, 0.475, 11.531], [3.496, 5.372, 12.404], [0.369, 1.413, 7.672], [4.37, 0.25, 5.31], [4.905, 5.486, 11.556], [9.456, 5.36, 5.014], [10.33, 8.249, 11.942], [3.315, 7.041, 8.315], [1.283, 8.764, 11.385], [6.043, 0.493, 11.512], [8.207, 6.273, 7.161], [3.06, 4.377, 6.068], [7.349, 2.369, 6.757], [6.352, 4.233, 14.264], [9.905, 5.53, 24.007], [6.408, 8.337, 24.063], [4.807, 6.564, 19.435], [1.159, 9.488, 23.632], [9.907, 10.78, 24.008], [8.156, 4.237, 23.636], [6.813, 2.116, 18.114], [1.157, 8.018, 22.241], [1.155, 5.494, 22.049], [2.906, 5.53, 24.003], [8.024, 4.398, 18.869], [7.444, 7.025, 17.97], [2.907, 1.654, 22.533], [8.608, 9.667, 13.873], [8.159, 9.487, 23.636], [6.404, 3.087, 24.064], [6.406, 1.651, 22.538], [1.156, 4.238, 23.631], [8.155, 2.766, 22.25], [1.198, 5.998, 13.351], [2.908, 6.904, 22.533], [8.323, 6.196, 19.612], [4.665, 10.743, 22.05], [4.05, 8.892, 15.62], [2.908, 8.34, 24.058], [4.662, 5.494, 22.051], [4.657, 4.238, 23.634], [2.968, 5.712, 15.565], [6.516, 6.72, 20.407], [1.187, 0.48, 19.981], [8.158, 8.017, 22.247], [3.129, 0.992, 14.005], [1.192, 1.378, 18.137], [8.156, 5.491, 22.053], [2.431, 9.606, 14.408], [3.547, 8.983, 17.678], [0.042, 10.293, 16.989], [4.66, 8.018, 22.245], [9.905, 1.652, 22.536], [4.95, 8.771, 19.167], [10.624, 5.294, 15.554], [0.776, 3.397, 13.908], [6.666, 9.674, 16.745], [8.156, 10.742, 22.054], [8.126, 0.826, 19.578], [6.406, 5.528, 24.01], [9.876, 1.392, 20.361], [8.864, 0.69, 17.6], [9.915, 7.06, 20.495], [1.155, 10.743, 22.049], [2.406, 3.951, 14.872], [9.91, 8.339, 24.059], [4.558, 10.619, 20.043], [4.661, 9.488, 23.634], [1.155, 2.767, 22.242], [1.09, 7.63, 19.493], [3.2, 7.654, 13.753], [6.275, 1.146, 20.362], [2.919, 6.81, 20.142], [6.408, 6.901, 22.537], [4.658, 2.768, 22.244], [9.906, 6.903, 22.535], [6.407, 10.778, 24.012], [2.908, 10.78, 24.002], [8.97, 6.734, 13.903], [2.905, 3.09, 24.057], [10.316, 6.52, 18.235], [0.257, 7.081, 16.407], [2.976, 1.38, 20.414], [9.907, 3.089, 24.061], [0.874, 8.686, 15.254], [2.577, 9.462, 19.551], [1.891, 7.774, 17.531], [10.054, 4.825, 13.725], [6.511, 3.914, 16.238], [2.712, 2.952, 16.492], [5.518, 9.51, 11.834], [8.756, 8.147, 12.82], [5.227, 4.739, 18.693], [4.497, 7.085, 17.335], [0.037, 0.796, 15.236], [5.209, 1.362, 15.787], [9.204, 0.829, 14.175], [7.857, 9.404, 19.312], [7.786, 8.7, 17.714], [0.2, 9.463, 18.978], [1.837, 9.758, 12.481], [2.254, 10.403, 16.463], [9.296, 8.62, 16.736], [9.889, 4.844, 11.754], [5.778, 6.127, 14.677], [6.777, 1.083, 16.43], [4.1, 0.636, 18.058], [2.734, 1.428, 17.256], [4.312, 6.966, 15.431], [6.59, 3.912, 17.994], [7.775, 1.565, 14.852]]}, "run_times": ["melt and quench of 2 cells with the learned potential PET-MAD, 64 runs (170 atoms): 2,487 to 5,472 s each on 4 vCPUs (AMD EPYC, Intel Xeon).", "r²SCAN relaxation, 128 runs (170 atoms): 121 to 1,749 s each on 16 vCPUs (AMD EPYC, Intel Xeon).", "HSE06 single point, 4 runs (170 atoms): 461 to 986 s each on 16 vCPUs (AMD EPYC, Intel Xeon)."]}